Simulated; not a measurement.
{"formula": "TaVI6", "space_group": "P-31m", "property": "magnetic ground state among collinear orders", "method": {"name": "r²SCAN+U+rVV10 (U = 1 eV on V)", "program": "dft", "known_error": "On oxides and halides with a U in our tests, it told rightly whether a magnet has a net moment or is an antiferromagnet in 158 of 184, missed measured ordered moments by 0.3 μB on average, and gave an order to 10 of 11 that really have none. Its competing phases and elements may have used any of our builds. Put on one zero, their energies agreed within 0.13 meV per atom in nine of ten, but about one magnetic run in fifty ended in another state."}, "notes": ["The moments are spins alone, and a site's is that within a sphere whose radius is about 0.4 of its atom's shortest bond. That holds only a third to three quarters of a 4d or 5d ion's spin.", "The values with spin–orbit coupling rest on a further run, with no atom moved and the spins started along c. All the others leave it out.", "The ground state's two gaps alone don't show whether spin–orbit coupling has inverted the bands.", "The magnetic orders were compared without spin–orbit coupling, which is strong on Ta, and can change which is lowest."], "caution": "Some of these results are doubtful; see the notes after them.", "structure": {"cell": {"a": 7.143, "c": 6.531}, "sites": [["Ta", "1a", 0, 0, 0], ["V", "1b", 0, 0, 0.5], ["I", "6k", 0.3201, 0, 0.2449]], "relaxed_in": "r²SCAN+U+rVV10 (U = 1 eV on V)", "starting_structure": "a calculated one, made by putting other elements into a structure from the Materials Project or the Crystallography Open Database and relaxing it with the learned potential PET-OMat"}, "values": {"magnetic_order": "ferrimagnetic", "kind_of_order_is_decided_in_this_method": false, "net_moment_μB_per_formula_unit": 2.0, "magnetisation_T": 0.081, "site_moments_μB": {"Ta": -0.54, "V": 2.54}, "with_spin_orbit": {"sizes_of_spin_moments_μB": {"Ta": 0.51, "V": 2.54}, "net_spin_moment_μB_per_formula_unit": 2.05}, "without_it_on_the_same_k_points": {"sizes_of_spin_moments_μB": {"Ta": 0.54, "V": 2.54}, "net_spin_moment_μB_per_formula_unit": 2.0}, "list_of_orders": [{"order": "parallel spins on V with Ta opposed", "energy_meV_per_magnetic_atom": 0}, {"order": "spins opposed in none of the V–V pairs at 6.53 Å and 2/3 at 7.14 Å", "energy_meV_per_magnetic_atom": 0.1}, {"order": "spins opposed in half of the V–V pairs at 6.53 Å and 2/3 at 7.14 Å", "energy_meV_per_magnetic_atom": 41}, {"order": "spins opposed in all of the V–V pairs at 6.53 Å and 2/3 at 7.14 Å", "energy_meV_per_magnetic_atom": 104}]}, "ground_state": {"method": "r²SCAN+U+rVV10", "program": "dft", "energy_above_hull_meV_per_atom": 30}, "notes_on_the_results": {"notes": ["By their coarse meshes of k-points, the list's energies can be several meV off.", "The magnetic order is undecided, since the lowest states are too close to rank with confidence. One of them has opposed spins and no net moment, and the values are for another. Spins are opposed in all of the Ta–V pairs at 3.27 Å.", "This is the lowest state found from 17 collinear starts. The list's distances and energies, per Ta or V atom, are from rougher runs with fewer k-points, on the structure relaxed from parallel spins. With the full k-points, and relaxed only where that promised a gain, the best other state whose large spins aren't parallel lies 0.1 meV per Ta or V atom higher. The list leaves out further states, from +53 up.", "The electrons with a U may settle in several states, and this is the lowest that a search found in this cell.", "The crystal has moments on Ta, which has no U, and in our tests on such compounds so narrow a gap in r²SCAN+U+rVV10 was typically a seventh of HSE06's."]}}